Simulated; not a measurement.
{"molecule": "MoH5", "what": "The cross section and rate for the ionisation of molybdenum pentahydride by electrons, with its polarisability, in the gas", "formula": "H5Mo", "about": "Each species is calculated as one molecule in vacuum, in its lowest form found. Molecules are chosen to fill series, and some have never been made.", "series": ["The ions of MH5, in the gas", "The ions of MoX5, in the gas", "The ions of MoHₙ, in the gas", "The ions of MoH₅₋ₙFₙ, in the gas", "The ions of MoH₅₋ₙClₙ, in the gas"], "method": {"structure": "The lowest form found of the neutral, a doublet, from starts that the learned potential OrbMol-v2 proposed. It was relaxed in ωB97X-D3(BJ), in PySCF.", "cross_section": "The binary-encounter-Bethe (BEB) model of Kim and Rudd (Phys. Rev. A 50, 3954), a formula with no fitted constant, on the binding and kinetic energies of Hartree–Fock orbitals from PySCF 2.15.1. Those are in def2-TZVP. The level with the largest share (96%) of the orbital that ωB97X-D3(BJ)'s ion lacks is moved to ωB97M-V's vertical ionisation energy, as is any that lies above that, and the others keep Hartree–Fock's energies, which are often too deep. The rates depend strongly on those levels, so they're rougher than the peak. It's the total over all the ions that a collision gives, but leaves out excitation followed by autoionisation. Orbitals of like energies are listed together. Atoms beyond Ne have that basis uncontracted, and SBKJC core potentials, after Huo and Kim (Chem. Phys. Lett. 319, 576). Ionisation from those cores is left out.", "on_G₀W₀'s_levels": "The same sum, on ωB97X-D3(BJ)'s orbitals in that basis, with their binding energies from PySCF's G₀W₀ (density-fitted, by analytic continuation), and with no level moved. Each estimates a band of the photoelectron spectrum, without spin–orbit coupling, though beyond about 20 eV a real band often breaks up into satellites. Levels that DFT puts deeper than 40 eV only keep DFT's energies, and are marked so. A level's make-up is Löwdin's, in the free atoms' orbitals. Each spin has levels of its own, which only roughly stand for the ion's multiplets.", "dipole_and_polarisability": "ωB97M-V without its VV10 term, in PySCF, with all electrons in x2c-TZVPPall and diffuse functions. The polarisability is the electronic part alone, from the dipole in small static fields."}, "checks_against_measurements": ["On 1 measured peak cross section of a transition metal's compound, BEB on Hartree–Fock's levels is off by 0.30 Å² (2.0%), but that is too few to judge. BEB on G₀W₀'s levels is off by 9.7%.", "The rates, and the cross sections away from the peak, aren't checked.", "On 23 measured first photoelectron bands of transition metals' compounds (mostly closed shells), G₀W₀ is off by a mean of 0.25 eV (2.6%) and at most 0.7 eV, which passes the limit of 5% that was set beforehand. Their deeper levels aren't checked.", "On 16 measured polarisabilities (of hydrides, halides, three metallocenes and OsO4), ωB97M-V is off by a mean of 0.31 Å³ (3.6%), which passes the limit of 6% that was set beforehand, as do its trends. It had no case like this one, so this counts as unchecked."], "vertical_ionisation_energy_eV": {"ωB97M-V": 8.97, "PBE0-D3(BJ)": 9.04, "r²SCAN-D4": 9.07, "B2GP-PLYP-D3(BJ)": 9.0, "CCSD(T)": 8.97}, "Hartree–Fock_orbitals_[binding_eV,kinetic_eV,electrons]": [[11.4, 32.8, 1], [11.6, 50.6, 1, "moved to the ionisation energy"], [12.0, 39.6, 1], [12.3, 24.9, 1], [12.5, 23.8, 1], [12.5, 27.8, 2], [12.8, 21.9, 1], [12.8, 26.4, 1], [14.2, 19.8, 1], [14.8, 16.8, 1], [49.5, 50.7, 1], [50.6, 50.1, 2], [52.8, 49.9, 3], [82.0, 33.1, 1], [83.9, 32.8, 1]], "BEB_cross_section_Å²": {"10 eV": 0.0651, "12 eV": 0.227, "15 eV": 1.33, "20 eV": 3.39, "30 eV": 5.8, "50 eV": 7.32, "70 eV": 7.52, "100 eV": 7.17, "200 eV": 5.57, "500 eV": 3.23, "1000 eV": 1.95}, "its_peak": {"eV": 66, "Å²": 7.52}, "BEB_rate_coefficient_for_Maxwellian_electrons_m³_per_s": {"kT = 2 eV": {"value": 2e-16, "with_the_methods'_highest_and_lowest_ionisation_energies": [2e-16, 2e-16]}, "kT = 3 eV": {"value": 1.7e-15, "with_the_methods'_highest_and_lowest_ionisation_energies": [1.7e-15, 1.7e-15]}, "kT = 5 eV": {"value": 1.2e-14, "with_the_methods'_highest_and_lowest_ionisation_energies": [1.2e-14, 1.2e-14]}, "kT = 10 eV": {"value": 5.8e-14, "with_the_methods'_highest_and_lowest_ionisation_energies": [5.8e-14, 5.8e-14]}}, "on_G₀W₀'s_levels": {"G₀W₀_levels_[binding_eV,kinetic_eV,electrons,make-up]": [[9.0, 50.3, 1, "95% Mo 4d"], [10.5, 35.7, 1, "67% Mo 4d, 32% H 1s"], [10.8, 37.3, 1, "70% Mo 4d, 28% H 1s"], [11.6, 27.9, 3, "56% H 1s, 40% Mo 4d"], [11.8, 28.1, 1, "58% H 1s, 39% Mo 4d"], [12.0, 25.2, 2, "58% H 1s, 32% Mo 4d"], [13.4, 17.5, 2, "72% H 1s"], [45.2, 50.1, 3, "98% Mo 4p", "DFT's"], [46.1, 49.9, 3, "98% Mo 4p", "DFT's"], [72.8, 33.1, 2, "96% Mo 4s", "DFT's"]], "BEB_cross_section_Å²": {"10 eV": 0.0604, "12 eV": 0.408, "15 eV": 1.92, "20 eV": 4.16, "30 eV": 6.67, "50 eV": 8.19, "70 eV": 8.36, "100 eV": 7.93, "200 eV": 6.12, "500 eV": 3.52, "1000 eV": 2.12}, "its_peak": {"eV": 64, "Å²": 8.38}, "BEB_rate_coefficient_for_Maxwellian_electrons_m³_per_s": {"kT = 2 eV": 2.9e-16, "kT = 3 eV": 2.4e-15, "kT = 5 eV": 1.5e-14, "kT = 10 eV": 6.9e-14}, "agreement": "Its first level, at 9.03 eV, is 1% above ωB97M-V's vertical ionisation energy. Its peak is 11% above that on Hartree–Fock's levels, and its rate at kT = 3 eV is 34% above theirs."}, "in_ωB97M-V": {"dipole_moment_D": 1.18, "mean_polarisability_Å³": 7.39}, "atoms_in_ωB97X-D3(BJ)_Å": "Mo 0.000 0.000 0.000; H -1.037 0.129 -1.268; H -1.479 -0.678 0.406; H 0.384 1.405 0.830; H 1.281 -1.089 -0.278; H -0.009 1.277 -1.034", "run_times": ["ωB97X-D3(BJ) relaxations of a neutral species, with its vibrations, and its single points in four functionals and with spin–orbit coupling, and its ions at that structure, its Hartree–Fock orbitals and its dipole in small fields, in PySCF (6 atoms): 222 s on 4 vCPUs (AMD EPYC).", "ωB97X-D3(BJ) single points of a neutral and its cation, with the neutral's Hartree–Fock orbitals and G0W0 levels, in PySCF (6 atoms): 23 s on 4 vCPUs (Intel Xeon)."]}